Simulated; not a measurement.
{"formula": "Ru3IrGa4", "space_group": "Pmmm", "property": "optical response and colour of a metal", "method": {"name": "r²SCAN", "program": "dft", "known_error": "In our tests on 21 metals, its reflectance near 633 nm missed the measured one by 4 percentage points in the median, but by 19 to 28 in copper, TiN and AuAl₂, and in an earlier test by 38 in VN."}, "notes": ["The spectrum is that of independent particles, without local fields or spin–orbit coupling. The free electrons' damping isn't calculated, but taken as 0.1 eV. The transitions between bands are smeared by 0.1 eV, and their lifetimes, which would smooth peaks and dips, are left out.", "A reflectance is a flat surface's at normal incidence, and the colour is that of its mirror reflection in daylight. They and ε are means over polarisations. The film is free-standing and has that mean ε, and the sunlight is AM1.5G. The sphere is far smaller than the wavelength, and a value for a range is a mean over photon energy. The dip is the lowest clear local minimum from 390 to 750 nm, and its place is only rough.", "These are the figures of the magnetic order that is given, and can change much with that order. The plasma energy and colour can be far off if the moments are false.", "The lowest plasmon is taken as the first energy at which ε₁ rises through zero with an ε₂ under 2, or under 5 if that zero is sharp. The strongest peak of energy loss can lie far higher. Over 8 eV ε₁ often grazes zero, so the plasmon can be many eV wide, and another zero could have counted. Its energy hasn't been tested against measurement."], "caution": "The crystal's structure or ground state is in some doubt; see the notes after the results.", "structure": {"cell": {"a": 2.999, "b": 4.25, "c": 8.5}, "sites": [["Ru", "1a", 0, 0, 0], ["Ru", "2r", 0, 0.5, 0.2518], ["Ir", "1c", 0, 0, 0.5], ["Ga", "1f", 0.5, 0.5, 0], ["Ga", "1h", 0.5, 0.5, 0.5], ["Ga", "2s", 0.5, 0, 0.2463]], "relaxed_in": "r²SCAN", "starting_structure": "a calculated one from the Alexandria database"}, "values": {"unscreened_plasma_energy_of_free_electrons_eV": 6.45, "least_unscreened_plasma_energy_over_polarisations_eV": 5.88, "polarisation_of_plasmon_and_onset": "along a", "lowest_plasmon_eV": 19.71, "interband_onset_eV": null, "reflectance_percent": {"450 nm": 44, "550 nm": 36, "633 nm": 29, "650 nm": 29}, "permittivity_at_633_nm": {"ε1": 2.9, "ε2": 6.6}, "dip_in_reflectance": {"wavelength_nm": 650, "reflectance_percent": 29}, "interband_ε2": {"0.5 eV": 40, "0.75 eV": 13, "1 eV": 6.7, "1.25 eV": 4.6, "1.5 eV": 4.0, "2 eV": 6.5, "3 eV": 12, "5 eV": 6.2}, "colour_CIELAB": {"L*": 66, "a*": -4, "b*": -9, "C*": 10}, "sunlight_absorbed_by_an_opaque_piece_percent": 39, "daylight_through_a_10_nm_film_percent": 41, "width_of_hyperbolic_range_eV": 0.0, "absorption_of_a_small_sphere_in_water_um2_per_um3": {"400 to 700 nm": 17, "700 to 1350 nm": 11}, "mean_interband_ε2_from_800_to_2500_nm": 10}, "ground_state": {"method": "r²SCAN", "program": "dft", "energy_above_hull_meV_per_atom": 12, "magnetic_order": "ferromagnetic", "kind_of_order_is_decided_in_this_method": false}, "notes_on_the_results": {"notes": ["The free electrons' plasma energy is 6.45 eV (6.8 along a, 6.6 along b and 5.9 along c). The plasmon is given for light polarised along a, where the crystal conducts best. That polarisation's ε₁ first rises through zero at 1.84 eV, but with an ε₂ of 6.5 that is too damped to count as a plasmon. The lowest zero that is sharp, or has little loss, is the plasmon at 19.71 eV.", "Up to 8 eV, the mean ε₂ of the transitions between bands has local peaks of 14 at 2.6 eV and 14 at 3.8 eV. For light polarised along a, the ε₂ of the transitions between bands is already over 1 at 0.3 eV, the lowest energy that is looked at, so no onset is given. A clear window, in which it stays under 1 just above the plasmon, is looked for only where the plasmon lies under 5 eV.", "At 633 nm, depending on the polarisation, it reflects 32% along a, 28% along b and 28% along c, a contrast of 5 points by the unrounded values.", "Between 0.5 and 5 eV, a small sphere of it in water absorbs with its most prominent peak at 4.98 eV, where its cross-section for each volume is 62 μm² per μm³ and ε is −0.05 + 6.2i for the polarisation that absorbs most. The sphere's plasmon needs ε₁ near −3.5 and a small ε₂.", "From 4.73 eV to 4.99 eV, ε₁ is negative for one polarisation and positive for another, and that is the widest of several such stretches. But to count as hyperbolic it has to be larger in size than ε₂ in both, and no such range is 0.05 eV wide. Within that stretch it comes nearest at 4.93 eV, where ε is −0.26 + 6.5i along a, 0.22 + 6.5i along b and 0.27 + 6.7i along c.", "The remaining notes are on the crystal's structure and ground state.", "The magnetic order is undecided, since the lowest states are too close to rank with confidence. DFT often gives a metal weak moments that the real one lacks, so this one's may not be real."]}, "run_times": {"this_property": ["r²SCAN single point with independent-particle optics (8 atoms, 768 k-points, 384-point k-mesh for the optics, 115 bands, k·p interpolation between the k-points, spin-polarised): 75 s on 16 vCPUs (AMD EPYC)."]}}